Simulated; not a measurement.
{"formula": "WTcIr2", "space_group": "Cmcm", "property": "Mössbauer parameters", "of": {"nucleus": "193Ir"}, "method": {"name": "r²SCAN", "program": "dft", "known_error": "These runs use's own PAW data, which differ from the ground state's."}, "notes": ["Spin–orbit coupling is left out, which can move the gradients at and beside W and Ir. In our tests it moved some heavy elements' by next to nothing, and Bi's in Bi₂Se₃ by over half."], "caution": "The crystal's structure or ground state is in some doubt; see the notes after the results.", "values": {"sites": {"Ir": {"isomer_shift_mm_per_s": 0.91, "quadrupole_splitting_mm_per_s": -1.28, "Vzz_1e21_V_per_m2": -7.83, "asymmetry": 0.6, "Vzz_axis": "along c"}}}, "structure": {"cell": {"a": 5.476, "b": 9.612, "c": 4.392}, "sites": [["W", "4c", 0, 0.1674, 0.25], ["Tc", "4c", 0, 0.6661, 0.25], ["Ir", "8g", 0.2483, 0.4146, 0.25]], "relaxed_in": "r²SCAN", "starting_structure": "a guess, made by putting other elements into another crystal's structure, and relaxing or resizing it with learned potentials"}, "ground_state": {"method": "r²SCAN", "program": "dft", "energy_above_hull_meV_per_atom": 0, "magnetic_order": "none"}, "notes_on_the_results": {"notes": ["The parameters are for atoms at rest. Velocities are for the γ ray of 73 keV. The splitting has the sign of eQVzz, for the ground level's tabulated quadrupole moment Q of +751 mb (Stone, IAEA, INDC(NDS)-0833, 2021).", "By Löwdin's projections in the DFT code, Ir's d orbitals hold 7.85 electrons, and dxy + dx²−y² − (dxz + dyz)/2 − dz² is +0.01, with z along the axis of Vzz. These counts move charge from anions to cations, so they compare only between sites with like neighbours, and to about 0.03 electron. A positive imbalance makes Vzz more positive, but uneven p orbitals, which aren't counted, often outweigh it.", "The isomer shift is against Ir metal, from the density at the nucleus by a straight line that is fitted to the measured shifts of 7 sites. So few sites make the known error itself unsure, and five of them are complex ions, which we calculated in salts of our own choice.", "The remaining notes are on the crystal's structure and ground state.", "Learned potentials relaxed some other structures of this formula and put them higher, and DFT didn't calculate them, so one may still be lower."]}, "run_times": {"this_property": ["r²SCAN single point with electric field gradients (8 atoms, 3,510 k-points): 7.5 min on 4 vCPUs (Intel Xeon).", "r²SCAN single point with electric field gradients on a coarser k-mesh as a check (8 atoms, 1,728 k-points): 67 s on 4 vCPUs (Intel Xeon).", "r²SCAN single point (8 atoms, 768 k-points): 54 s on 4 vCPUs (Intel Xeon).", "Together these used 38 vCPU-minutes."]}}